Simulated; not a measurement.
{"formula": "YRu2RhB2", "space_group": "Cmmm", "property": "optical response and colour of a metal", "method": {"name": "r²SCAN", "program": "dft", "known_error": "In our tests on 21 metals, its reflectance near 633 nm missed the measured one by 4 percentage points in the median, but by 19 to 28 in copper, TiN and AuAl₂, and in an earlier test by 38 in VN."}, "notes": ["The spectrum is that of independent particles, without local fields or spin–orbit coupling. The free electrons' damping isn't calculated, but taken as 0.1 eV. The transitions between bands are smeared by 0.1 eV, and their lifetimes, which would smooth peaks and dips, are left out.", "A reflectance is a flat surface's at normal incidence, and the colour is that of its mirror reflection in daylight. They and ε are means over polarisations. The film is free-standing and has that mean ε, and the sunlight is AM1.5G. The sphere is far smaller than the wavelength, and a value for a range is a mean over photon energy. The dip is the lowest clear local minimum from 390 to 750 nm, and its place is only rough.", "The lowest plasmon is taken as the first energy at which ε₁ rises through zero with an ε₂ under 2, or under 5 if that zero is sharp. The strongest peak of energy loss can lie far higher. Over 8 eV ε₁ often grazes zero, so the plasmon can be many eV wide, and another zero could have counted. Its energy hasn't been tested against measurement."], "values": {"unscreened_plasma_energy_of_free_electrons_eV": 4.33, "least_unscreened_plasma_energy_over_polarisations_eV": 3.48, "polarisation_of_plasmon_and_onset": "along c", "lowest_plasmon_eV": 18.23, "interband_onset_eV": null, "reflectance_percent": {"450 nm": 49, "550 nm": 43, "633 nm": 47, "650 nm": 49}, "permittivity_at_633_nm": {"ε1": 0.33, "ε2": 13}, "dip_in_reflectance": {"wavelength_nm": 580, "reflectance_percent": 42}, "interband_ε2": {"0.5 eV": 25, "0.75 eV": 32, "1 eV": 44, "1.25 eV": 35, "1.5 eV": 24, "2 eV": 13, "3 eV": 17, "5 eV": 9.3}, "colour_CIELAB": {"L*": 72, "a*": 3, "b*": -5, "C*": 6}, "sunlight_absorbed_by_an_opaque_piece_percent": 44, "daylight_through_a_10_nm_film_percent": 31, "width_of_hyperbolic_range_eV": 0.0, "absorption_of_a_small_sphere_in_water_um2_per_um3": {"400 to 700 nm": 14, "700 to 1350 nm": 5.4}, "mean_interband_ε2_from_800_to_2500_nm": 33}, "structure": {"cell": {"a": 5.544, "b": 9.396, "c": 3.009}, "sites": [["Y", "2a", 0, 0, 0], ["Ru", "4f", 0.25, 0.25, 0.5], ["Rh", "2c", 0.5, 0, 0.5], ["B", "4i", 0, 0.3266, 0]], "relaxed_in": "r²SCAN", "starting_structure": "a calculated one, made by putting other elements into a structure from the Materials Project or the Crystallography Open Database and relaxing it with the learned potential PET-OMat"}, "ground_state": {"method": "r²SCAN", "program": "dft", "energy_above_hull_meV_per_atom": 4, "magnetic_order": "none"}, "notes_on_the_results": {"notes": ["The free electrons' plasma energy is 4.33 eV (3.7 along a, 3.5 along b and 5.5 along c). The plasmon is given for light polarised along c, where the crystal conducts best. That polarisation's ε₁ first rises through zero at 1.78 eV, but with an ε₂ of 15 that is too damped to count as a plasmon. The lowest zero that is sharp, or has little loss, is the plasmon at 18.23 eV.", "Up to 8 eV, the mean ε₂ of the transitions between bands has local peaks of 44 at 1.0 eV and 18 at 2.7 eV. For light polarised along c, the ε₂ of the transitions between bands is already over 1 at 0.3 eV, the lowest energy that is looked at, so no onset is given. A clear window, in which it stays under 1 just above the plasmon, is looked for only where the plasmon lies under 5 eV.", "At 633 nm, by axis, ε is −0.53 + 13i along a, −0.74 + 14i along b and 2.3 + 13i along c. Depending on the polarisation, it reflects 47% along a, 49% along b and 44% along c, a contrast of 5 points.", "Between 0.5 and 5 eV, a small sphere of it in water absorbs with its most prominent peak at 1.99 eV, where its cross-section for each volume is 15 μm² per μm³ and ε is 0.08 + 12i for the polarisation that absorbs most. By 5 eV that cross-section has risen further, to 47. The sphere's plasmon needs ε₁ near −3.5 and a small ε₂.", "From 6.52 eV to 8 eV, the highest that is looked at, ε₁ is negative for one polarisation and positive for another, and that is the widest of several such stretches. But to count as hyperbolic it has to be larger in size than ε₂ in both, and no such range is 0.05 eV wide. Within that stretch it comes nearest at 7.57 eV, where ε is 0.69 + 6.4i along a, 2.1 + 6.0i along b and −2.8 + 7.9i along c."]}, "run_times": {"this_property": ["r²SCAN single point with independent-particle optics (6 atoms, 768 k-points, 80 bands, k·p interpolation between the k-points): 64 s on 4 vCPUs (AMD EPYC)."]}}